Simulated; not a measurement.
{"formula": "SmHCl2", "space_group": "R3m", "property": "band gap", "method": {"name": "HSE06, without phonons or spin–orbit coupling", "program": "our DFT code"}, "notes": ["Real 4f levels can lie within the gap, and absorb light below it.", "Coordinates of k are in the reciprocal axes of the conventional cell.", "The remaining notes are on the crystal's structure and ground state.", "Sm is calculated as trivalent, with its 4f electrons held in the core, so their moment and levels are left out. Its PAW file is pslibrary's, regenerated with an added f projector that was set by agreement with VASP.", "Sm's empty 4f level may really lie below the conduction band, and narrow the gap."], "structure": {"cell": {"a": 3.831, "c": 19.433}, "sites": [["Sm", "3a", 0, 0, 0], ["H", "3a", 0, 0, 0.3334], ["Cl", "3a", 0, 0, 0.5757], ["Cl", "3a", 0, 0, 0.7577]], "relaxed_in": "r²SCAN+rVV10", "starting_structure": "a calculated one from the Alexandria database"}, "values": {"band_gap_eV": 5.32, "gap_type": "direct", "valence_top_at": "zone-boundary point k = (0, 0, 1.5)", "conduction_bottom_at": "zone-boundary point k = (0, 0, 1.5)", "least_direct_gap_eV": 5.32}, "ground_state": {"method": "r²SCAN+rVV10", "program": "our DFT code", "energy_above_hull_meV_per_atom": 0, "band_gap_eV": 4.64, "magnetic_order_without_4f_moments": "none"}, "notes_on_the_results": {"on_the_method": {"known_error": "In our tests on ten ionic halides to which it gave 4 to 6 eV, HSE06 was 1.1 to 2.6 eV narrower than the measured band gap."}}, "run_times": {"this_property": ["Our DFT code, HSE06 single point with band energies (4 atoms, 64 k-points, bands at 1 k-point): 14 s on 16 vCPUs (Intel Xeon)."]}}